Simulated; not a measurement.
{"formula": "BiVO(PO4)", "space_group": "P-1", "property": "refractive index and optical absorption", "method": {"name": "r²SCAN+U by independent particles, moved to HSE06's gap, without excitons, local fields, phonons or spin–orbit coupling", "program": "dft", "known_error": "We have no test on magnets, and in our tests on 54 other crystals with direct gaps over 1.2 eV, it missed the refractive index measured below the gap by 3% on average."}, "notes": ["In a magnet one shift for all transitions is crude, and those within an ion's own shell, which colour many such crystals, are missing. If p, d or f levels of Bi form a band edge, spin–orbit coupling mixes them, which can brighten a weak or forbidden transition, though not one that parity forbids.", "HSE06 can hold up moments and open a false gap in a compound that is really a metal, as many with one d electron or a mixed valence are.", "The onsets share the error of HSE06's gap. In our tests on seven magnetic oxides of Ti or V, HSE06's gap was 0.9 to 2.2 eV wider than the measured one.", "Coordinates of k are in the reciprocal axes of the conventional cell.", "The remaining notes are on the crystal's structure and ground state.", "In our tests on oxides, the gap in r²SCAN with a U missed measured ones by 0.5 eV on average, and was about as often too wide as too narrow.", "With spin–orbit coupling a gap in r²SCAN+U is usually too narrow, so it needn't be nearer the real one than the gap without.", "r²SCAN+U can choose the wrong magnetic order, or give one to a crystal that really has none."], "caution": "Some of these results are doubtful; see the notes after them.", "values": {"refractive_index_at_long_wavelengths": 2.04, "electronic_permittivity": 4.15, "refractive_index_at_589_nm": 2.21, "refractive_index_at_589_nm_by_polarisation": {"nearly perpendicular to the ab plane": 2.1, "at 45° from a": 2.19, "at 38° from b": 2.33}, "birefringence_at_long_wavelengths": 0.096, "birefringence_at_589_nm": 0.23, "abbe_number": null, "onset_of_direct_absorption_at_1_per_μm_eV": 2.26, "onset_above_band_gap_eV": 0.11, "onset_of_direct_absorption_at_10_per_μm_eV": 2.47, "direct_absorption_at_589_nm_per_μm": 0, "efficiency_of_an_ideal_solar_cell_0.5_μm_thick_by_direct_absorption_percent": 16.9}, "structure": {"cell": {"a": 5.34, "b": 6.65, "c": 6.715, "alpha": 110.56, "beta": 106.6, "gamma": 98.07}, "sites": [["Bi", "2i", 0.1093, 0.2748, 0.0474], ["V", "2i", 0.3279, 0.863, 0.7292], ["P", "2i", 0.3383, 0.3198, 0.6181], ["O", "2i", 0.1058, 0.2754, 0.3952], ["O", "2i", 0.2384, 0.168, 0.7249], ["O", "2i", 0.262, 0.9973, 0.0456], ["O", "2i", 0.4022, 0.7215, 0.4199], ["O", "2i", 0.4004, 0.5683, 0.7859]], "relaxed_in": "r²SCAN+U (U = 1 eV on V)", "starting_structure": "a calculated one from the Open Quantum Materials Database"}, "ground_state": {"method": "r²SCAN+U", "program": "dft", "energy_above_hull_meV_per_atom": 67, "magnetic_order": "antiferromagnetic"}, "notes_on_the_results": {"notes": ["Every transition is moved up by 0.73 eV, which makes the least direct gap 2.17 eV, as in HSE06. That is also its band gap, to within 0.02 eV.", "The transition across r²SCAN+U's least direct gap, at a point near k = (0.46, 0.27, −0.3), is weak: its Kane energy 2|p|²/m is 0.01 eV, as a mean over polarisations. No transition at that point up to 3.0 eV higher has a mean Kane energy of 1 eV.", "The polarisations' onsets lie close together: their spread, from where one reaches 1 per μm to where all do, is 0.05 eV.", "Up to 9 eV, the mean ε₂, smoothed by 0.1 eV, has 6 peaks, of which the lowest in energy and the most prominent are 1.6 at 2.5 eV, 1.3 at 2.9 eV, 4.5 at 6.8 eV and 5.0 at 7.5 eV.", "The mean index doesn't rise from 656 nm to 486, where it is 2.15 and 2.11, so it has no Abbe number.", "Sunlight (AM1.5G) offers 11.4 mA/cm² above the band gap of 2.16 eV, of which a film 500 nm thick on a mirror, with no reflection at its front, absorbs 9.9. With only the radiative loss of a perfect absorber with that gap, a film's efficiency would be 16.9%.", "Spin–orbit coupling, which is left out, narrows the band gap by an estimated 0.32 eV, and may move the onsets by as much. The absorption at 589 nm could then be much stronger. A solar cell's efficiency could be far from this one."]}, "run_times": {"this_property": ["HSE06 single point with band energies (16 atoms, 36 k-points, bands at 10 k-points, spin-polarised): 51 s on 16 vCPUs (AMD EPYC).", "r²SCAN+U single point with independent-particle optics (16 atoms, 200 k-points, 100-point k-mesh for the optics, 119 bands, k·p interpolation between the k-points, spin-polarised): 73 s on 16 vCPUs (AMD EPYC).", "r²SCAN+U single point with independent-particle optics (16 atoms, 200 k-points, 1 k-point for the optics, 31 empty bands, spin-polarised): 77 s on 16 vCPUs (AMD EPYC).", "Together these used 54 vCPU-minutes."]}}